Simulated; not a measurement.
{"formula": "SmScO3", "space_group": "Pnma", "property": "an insulator's quasiparticle gap, as photoemission measures it", "method": {"name": "a repeat of G₀W₀, starting from the crystal as relaxed in r²SCAN", "program": "Our DFT code for the ground state", "settings": {"start": "r²SCAN"}, "as_run": ["VASP couldn't repeat G₀W₀ from r²SCAN. VASP has no PAW file for GW of Sm."], "the_first_calculation_in_general": "One step of many-body perturbation theory corrects a starting functional's band edges for screened exchange and correlation. Excitons, phonons and spin–orbit coupling, which usually lower absorption edges, are left out. Started from r²SCAN it averaged 0.1 eV above 24 simple solids' measured gaps, and started from HSE06 0.3, scattering by 0.2. From r²SCAN, shallow filled d levels left gaps too narrow, by 1.4 eV in CuCl and 0.5 in ZnO, probably partly because our basis is incomplete. Our DFT code calculates the quasiparticle levels. Our own scripts extrapolate them in plane waves and k-points, interpolate the corrections onto the crystal's denser bands, and for heavy atoms may estimate spin–orbit coupling from its effect in r²SCAN.", "caveats": ["Our PAW files hold the 4f electrons of Sm in the core, as those of a trivalent ion, so its 4f moments and levels are left out unless a method treats that shell by name."]}, "values": {}, "structure": {"cell": {"a": 5.774, "b": 7.966, "c": 5.513}, "sites": [["Sm", "4c", 0.0603, 0.25, 0.4825], ["Sc", "4a", 0, 0, 0], ["O", "4c", 0.4542, 0.25, 0.6167], ["O", "8d", 0.1971, 0.5612, 0.6952]], "relaxed_in": "r²SCAN", "starting_structure": "a measured one from the Crystallography Open Database"}, "notes_on_the_results": {"notes": ["VASP couldn't repeat G₀W₀ from r²SCAN. VASP has no PAW file for GW of Sm."]}}